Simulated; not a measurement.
{"formula": "ZnAl2SeS3", "space_group": "P1", "property": "infrared spectrum", "method": {"name": "r²SCAN, from the harmonic vibrations at Γ and the Born charges", "program": "dft", "known_error": "In our tests of r²SCAN on 200 measured infrared and Raman lines of 41 crystals, half of the frequencies were within 1.6% and nine in ten within 7%, soft ones worst, but no intensity was compared with a measurement."}, "notes": ["By symmetry, the optical modes are 18A, seen in both Raman and infrared spectra.", "Only a few kinds of bond are examined in naming a mode's motion, so it may also stretch others.", "The lines are at their harmonic, transverse frequencies. Stability away from Γ wasn't calculated. Intensities are areas, averaged over directions and for a mole of the formula as it's written. A relative one has the largest as 100. Only the main shares of the kinetic energy are given.", "The remaining notes are on the crystal's structure and ground state.", "The gap in r²SCAN is typically 20 to 30% too narrow, by our tests."], "caution": "Some of these results are doubtful; see the notes after them.", "structure": {"cell": {"a": 5.372, "b": 5.39, "c": 6.426, "alpha": 113.88, "beta": 114.01, "gamma": 90.69}, "sites": [["Zn", "1a", 0, 0, 0], ["Al", "1a", 0.5086, 0.491, 0.0001], ["Al", "1a", 0.7641, 0.2562, 0.5094], ["Se", "1a", 0.3849, 0.8654, 0.2738], ["S", "1a", 0.1333, 0.1308, 0.7469], ["S", "1a", 0.6261, 0.6108, 0.747], ["S", "1a", 0.875, 0.3784, 0.2555]], "relaxed_in": "r²SCAN", "starting_structure": "a calculated one from the Open Quantum Materials Database"}, "values": {"infrared_active_lines": 18, "strongest_line_cm-1": 440, "its_intensity_km_per_mol": 520, "total_intensity_km_per_mol": 2758, "highest_polar_longitudinal_frequency_cm-1": 495, "lines": [{"frequency_cm-1": 102, "symmetry": "A", "relative_intensity": 3, "raman_active": true, "kinetic_energy": "Zn 39%, Se 36%, S 18%"}, {"frequency_cm-1": 115, "symmetry": "A", "relative_intensity": 4, "raman_active": true, "kinetic_energy": "Zn 43%, S 37%"}, {"frequency_cm-1": 122, "symmetry": "A", "relative_intensity": 0, "raman_active": true, "kinetic_energy": "Zn 49%, Al 19%, S 18%"}, {"frequency_cm-1": 162, "symmetry": "A", "relative_intensity": 2, "raman_active": true, "kinetic_energy": "S 35%, Al 30%, Se 27%"}, {"frequency_cm-1": 172, "symmetry": "A", "relative_intensity": 3, "raman_active": true, "kinetic_energy": "S 39%, Al 24%, Se 23%"}, {"frequency_cm-1": 192, "symmetry": "A", "relative_intensity": 7, "raman_active": true, "kinetic_energy": "S 64%, Al 25%"}, {"frequency_cm-1": 209, "symmetry": "A", "relative_intensity": 9, "raman_active": true, "kinetic_energy": "Se 39%, S 32%, Zn 22%"}, {"frequency_cm-1": 221, "symmetry": "A", "relative_intensity": 14, "raman_active": true, "kinetic_energy": "S 69%, Se 15%"}, {"frequency_cm-1": 266, "symmetry": "A", "relative_intensity": 19, "raman_active": true, "kinetic_energy": "S 67%, Zn 23%", "motion": "stretches Zn–S"}, {"frequency_cm-1": 283, "symmetry": "A", "relative_intensity": 8, "raman_active": true, "kinetic_energy": "S 65%", "motion": "stretches Zn–S"}, {"frequency_cm-1": 308, "symmetry": "A", "relative_intensity": 25, "raman_active": true, "kinetic_energy": "S 72%, Al 15%", "motion": "stretches Zn–S"}, {"frequency_cm-1": 313, "symmetry": "A", "relative_intensity": 15, "raman_active": true, "kinetic_energy": "S 51%, Al 29%, Se 19%"}, {"frequency_cm-1": 390, "symmetry": "A", "relative_intensity": 40, "raman_active": true, "kinetic_energy": "Al 73%, S 22%"}, {"frequency_cm-1": 393, "symmetry": "A", "relative_intensity": 75, "raman_active": true, "kinetic_energy": "S 59%, Al 39%", "motion": "stretches Al–S"}, {"frequency_cm-1": 420, "symmetry": "A", "relative_intensity": 87, "raman_active": true, "kinetic_energy": "Al 59%, S 41%", "motion": "stretches Al–S"}, {"frequency_cm-1": 434, "symmetry": "A", "relative_intensity": 68, "raman_active": true, "kinetic_energy": "Al 66%, S 33%", "motion": "stretches Al–S"}, {"frequency_cm-1": 437, "symmetry": "A", "relative_intensity": 49, "raman_active": true, "kinetic_energy": "Al 57%, S 42%", "motion": "stretches Al–S"}, {"frequency_cm-1": 440, "symmetry": "A", "relative_intensity": 100, "raman_active": true, "kinetic_energy": "Al 62%, S 38%", "motion": "stretches Al–S"}]}, "ground_state": {"method": "r²SCAN", "program": "dft", "energy_above_hull_meV_per_atom": 8, "magnetic_order": "none"}, "notes_on_the_results": {"notes": ["The second strongest line, at 420 cm⁻¹, is 87% as strong as the strongest, so a small error could make them change places.", "The Born charges, as means over directions and each element's atoms, are 2.00 for Zn, 2.56 for Al, −1.55 for Se and −1.86 for S. A line's dipole needn't follow from the mean Born charges, since their principal values run from −2.05 to −0.81 for Se and from −2.41 to −1.07 for S."]}, "run_times": {"this_property": ["r²SCAN DFPT Γ-point phonons, permittivity and Born charges with their ground state (7 atoms, 72 k-points, further k-points of its own for the field's response): 20 s on 16 vCPUs (AMD EPYC)."]}}